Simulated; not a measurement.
{"molecule": "Ti(SiH3)(NMe2)3", "what": "How tris(dimethylamido)(silyl)titanium ionises, takes up an electron and breaks into ions, in the gas", "formula": "C6H21N3SiTi", "ligands": {"SiH3": "silyl", "NMe2": "dimethylamido"}, "about": "Each species is calculated as one molecule in vacuum, in its lowest form found. Molecules are chosen to fill series, and some have never been made.", "series": ["The ions of M(SiH3)(NMe2)3, in the gas", "The ions of Ti(NMe2)3X, in the gas", "The ions of Ti(SiH3)X3, in the gas", "The ions of Ti(SiH3)₄₋ₙ(NMe2)ₙ, in the gas", "Ions by the loss of SiH3 from M(SiH3)(NMe2)3, in the gas", "Ions by the loss of X from Ti(NMe2)3X, in the gas", "Ions by the loss of SiH3 from Ti(SiH3)X3, in the gas", "Ions by the loss of NMe2 from M(SiH3)(NMe2)3, in the gas", "Ions by the loss of NMe2 from Ti(NMe2)3X, in the gas", "Ions by the loss of X from Ti(SiH3)X3, in the gas"], "method": {"program": "PySCF 2.15.1, with density fitting. Our own code converges most of its orbitals, by direct minimisation, moves the atoms, and does some of its sums in a faster order.", "structures": "Relaxed in ωB97X-D3(BJ) and def2-TZVP (def2-SVP on C and H past 12 atoms), with core potentials beyond Kr, and with diffuse s and p functions for an anion. Differences of its forces gave the harmonic vibrations. Hirshfeld's charges and spins rest on spherical, spin-restricted Hartree–Fock atoms in their ground configurations, with fractional fillings.", "search": "A neutral's shapes, conformers and spins were searched with the learned potential OrbMol-v2, and then with DFT. Each ion was relaxed in its likely spins, first in def2-SVP, from the neutral's structure, from forms that the potential proposed and, with up to 8 atoms, from stretched and bent ones. NMe2⁺ also started with a hydrogen moved on to the radical's N, O or S. An ion is given in the lowest form that any start reached, even if its bonds changed. Other isomers weren't searched for, and may lie lower.", "energies": "Differences of single points on those structures, with all electrons and scalar relativity (X2C), in x2c-TZVPPall with diffuse s, p and d functions (on H, x2c-TZVPall with a diffuse s). Each electronic state is the lowest found in ωB97X-D3(BJ), and the other methods start from it. Open shells are unrestricted, and so is a singlet where that was found to lower it. The main method is ωB97M-V, whose VV10 term is added after convergence, and B2GP-PLYP is a double hybrid. Each species has the spin that is lowest in ωB97M-V, unless all three other functionals put another lower. PBE0, and r²SCAN more so, tend to spread a hole or an extra electron too widely, which makes such ions too stable. An anion counts only if it holds its electron, in ωB97M-V and at its own structure, since the energy of one that doesn't depends on the basis.", "shared_terms": "Every method's value includes the same spin–orbit shift, from two-component X2C with Boettger's screening, in a split-valence basis, with 30% exact and 70% non-collinear Slater exchange, whose spin part is scaled where a transition metal's spin would otherwise change. In tests that scaling itself lowered a state by up to 0.14 eV (2% of an ionisation energy), and which states had it isn't recorded. The shift can also miss much of a degenerate level's lowering, which matters most in small radicals of heavy metals. Adiabatic values and thresholds are for 0 K, with the same unscaled zero-point energies. Vertical ones have none. An affinity is positive where the anion lies below the neutral.", "neutrals_whose_search_was_refined_in_PBE0-D3(BJ)_in_dft": ["Ti(SiH3)(NMe2)3", "Ti(NMe2)3", "SiH3", "Ti(SiH3)(NMe2)2", "NMe2"]}, "checks_against_measurements": ["On 24 measured vertical ionisation energies of transition metals' compounds (d⁰ and d¹⁰ halides and oxides, metallocenes and two carbonyls), ωB97M-V is off by a mean of 0.22 eV (2.3%), which passes the limit of 5% that was set beforehand, as do its trends. It had no case like this one, so this counts as unchecked.", "On 23 measured adiabatic ionisation energies of transition metals' compounds (small oxides, carbonyls, Cp compounds and three monofluorides), ωB97M-V is off by a mean of 0.22 eV (2.9%), which passes the limit of 5% that was set beforehand, as do its trends. It had no case like this one, so this counts as unchecked.", "On 36 measured adiabatic electron affinities of transition metals' compounds (mostly oxides and carbonyls, with only two halides), ωB97M-V is off by a mean of 0.20 eV (9.8%), which passes the limit of 12% that was set beforehand, as do its trends. It had no case like this one, so this counts as unchecked.", "On 14 measured vertical detachment energies (two thirds of them of metal halides' closed-shell anions), ωB97M-V is off by a mean of 0.13 eV (2.7%), but that is too few to judge. It gave no value for 1 more. Its mean signed error is -2.0%, and its largest is 0.22 eV. Its differences between related molecules are 17% off, and 5 of the 5 that are clearly not zero have the right sign. The other methods' mean errors are PBE0-D3(BJ) 11.1% on 14, r²SCAN-D4 15.0% on 14, B2GP-PLYP-D3(BJ) 5.4% on 14, CCSD(T) 1.2% on 14.", "On 16 measured thresholds of dissociative ionisation (of halomethanes, three hydrides and three carbonyls), ωB97M-V is off by a mean of 0.25 eV (2.1%), which passes the limit of 3% that was set beforehand, as do its trends. It had no case like this one, so this counts as unchecked.", "Vertical affinities and the other thresholds have no check of their own."], "check_of_the_search": "120 of these molecules, of up to 25 atoms, were drawn at random and calculated again from other starts, with twice the search. Of 63 main-group ones, 59 kept their ionisation energies and adiabatic affinity within 0.05 eV (about 0.5% of an ionisation energy), and in 1 a value changed by over 0.2 eV or only one search found the ion. Of 57 with a transition metal, 54 kept their ionisation energies and adiabatic affinity within 0.05 eV (about 0.5% of an ionisation energy), and in none a value changed by over 0.2 eV or only one search found the ion.", "check_in_a_second_code": "Psi4 1.11 repeated ωB97M-V's single points for 56 small molecules drawn at random, from its own first guess and with no search for the electronic state. Of 99 adiabatic ionisation energies and affinities, 88 agree within 0.02 eV (about 0.2% of an ionisation energy, or 1% of an affinity), and 9 differ by over 0.1 eV. In 8 of those Psi4's total energies are the higher, as they would be if it stopped in a higher state. The median difference is 0.3 meV. ", "doubts": ["For 53 smaller compounds of Ti(IV), ωB97M-V's adiabatic affinities were a median 0.24 eV (14%) above CCSD(T)'s, its covalent bond energies 0.31 eV (8%) below, and its thresholds of attachment 0.37 eV (15%) below. The double hybrid's medians were within about 0.1 eV.", "Some of these results are doubtful; see the notes after them."], "ionisation": {"vertical_ionisation_energy": {"eV": {"ωB97M-V": 8.01, "PBE0-D3(BJ)": 7.72, "r²SCAN-D4": 7.53, "B2GP-PLYP-D3(BJ)": 7.71}, "agreement": "They agree on its sign, and span 0.48 eV (6% of ωB97M-V's).", "of_which_eV": {"spin–orbit": 0.0}}, "adiabatic_ionisation_energy": {"the_ion_is": "rearranged", "eV": {"ωB97M-V": 5.86, "PBE0-D3(BJ)": 5.99, "r²SCAN-D4": 6.14, "B2GP-PLYP-D3(BJ)": 6.12}, "agreement": "They agree on its sign, and span 0.28 eV (5% of ωB97M-V's).", "of_which_eV": {"zero-point": 0.09, "spin–orbit": 0.0}}, "the_ion's_relaxation_from_the_neutral's_structure_in_ωB97M-V_eV": -2.24, "the_orbital_that_is_emptied_in_ωB97M-V": {"percent_on": {"Si 3p": 50, "Ti 3d": 25, "H 1s": 9, "Ti 4s": 6, "Si 3s": 5, "beyond the free atoms' filled and partly filled shells": 5}, "rms_radius_Å": 1.7, "without_that_electron_it_is_a": "doublet"}, "notes": ["Ti(SiH3)(NMe2)3⁺ has 1 new Si–N contact at a bonding distance (1.80 Å).", "A spectrum is unlikely to show the adiabatic value, since that form is so unlike the neutral, and a barrier may lie between them.", "In the search's def2-SVP, the lowest form with the neutral's bonds is a doublet 1.3 eV higher, which may not be a minimum."]}, "attachment": {"adiabatic_electron_affinity": {"eV": {"ωB97M-V": 0.95, "PBE0-D3(BJ)": 0.81, "r²SCAN-D4": 0.59, "B2GP-PLYP-D3(BJ)": 0.49}, "agreement": "They agree on its sign, and span 0.46 eV (48% of ωB97M-V's).", "of_which_eV": {"zero-point": 0.17, "spin–orbit": 0.0}}, "anion's_vertical_detachment_energy": {"eV": {"ωB97M-V": 1.58, "PBE0-D3(BJ)": 1.38, "r²SCAN-D4": 1.11, "B2GP-PLYP-D3(BJ)": 1.08}, "agreement": "They agree on its sign, and span 0.50 eV (32% of ωB97M-V's).", "of_which_eV": {"spin–orbit": 0.0}}, "the_extra_electron's_orbital_in_the_relaxed_anion_in_ωB97M-V": {"percent_on": {"Ti 3d": 93}, "rms_radius_Å": 1.2, "without_that_electron_it_is_a": "singlet"}, "notes": ["At the neutral's structure, Ti(SiH3)(NMe2)3⁻ isn't bound in these calculations, so no vertical affinity is given.", "With its dipole of 3.6 D in ωB97M-V, the neutral may hold an electron very weakly at its own structure, farther out than these bases reach."]}, "breaking": {"a_threshold_is": "The least energy that an electron has to bring, for two parts at rest in their lowest forms. An ion can appear later than that, since no barrier or rate of breaking is calculated, and attachment happens only at the molecule's resonances, which aren't calculated either. A negative threshold means that the step gives out energy. To break a bond into neutrals or an ion pair, an electron usually has to excite the molecule first, which can take several eV more than the energy given. Only the breaks that are listed were calculated, and another, such as one within a ligand or the loss of H2 or HX, may need less.", "breaks": [{"parts": [{"species": "Ti(NMe2)3", "name": "tris(dimethylamido)titanium", "spins": {"Ti(NMe2)3": "doublet", "Ti(NMe2)3⁺": "singlet", "Ti(NMe2)3⁻": "triplet"}, "in_ωB97M-V_eV": {"adiabatic ionisation energy": 5.76, "adiabatic electron affinity": 0.04}}, {"species": "SiH3", "name": "silyl radical", "spins": {"SiH3": "doublet", "SiH3⁺": "singlet", "SiH3⁻": "singlet"}, "in_ωB97M-V_eV": {"adiabatic ionisation energy": 7.97, "adiabatic electron affinity": 1.45}}], "thresholds": [{"bond dissociation energy at 0 K": "Ti(SiH3)(NMe2)3 → Ti(NMe2)3 + SiH3", "eV": {"ωB97M-V": 2.39, "PBE0-D3(BJ)": 2.42, "r²SCAN-D4": 2.46, "B2GP-PLYP-D3(BJ)": 2.71}, "agreement": "They agree on its sign, and span 0.32 eV (13% of ωB97M-V's).", "of_which_eV": {"zero-point": -0.13, "spin–orbit": 0.0}}, {"dissociative ionisation": "e⁻ + Ti(SiH3)(NMe2)3 → Ti(NMe2)3⁺ + SiH3 + 2 e⁻", "eV": {"ωB97M-V": 8.15, "PBE0-D3(BJ)": 8.02, "r²SCAN-D4": 7.86, "B2GP-PLYP-D3(BJ)": 8.01}, "agreement": "They agree on its sign, and span 0.29 eV (4% of ωB97M-V's).", "of_which_eV": {"zero-point": -0.04, "spin–orbit": 0.0}, "dissociation_energy_of_Ti(SiH3)(NMe2)3⁺_into_these_in_ωB97M-V_eV": 2.29}, {"dissociative ionisation": "e⁻ + Ti(SiH3)(NMe2)3 → Ti(NMe2)3 + SiH3⁺ + 2 e⁻", "eV": {"ωB97M-V": 10.37, "PBE0-D3(BJ)": 10.64, "r²SCAN-D4": 10.8, "B2GP-PLYP-D3(BJ)": 10.73}, "agreement": "They agree on its sign, and span 0.43 eV (4% of ωB97M-V's).", "of_which_eV": {"zero-point": -0.1, "spin–orbit": 0.0}, "dissociation_energy_of_Ti(SiH3)(NMe2)3⁺_into_these_in_ωB97M-V_eV": 4.5}, {"dissociative attachment": "e⁻ + Ti(SiH3)(NMe2)3 → Ti(NMe2)3⁻ + SiH3", "eV": {"ωB97M-V": 2.36, "PBE0-D3(BJ)": 2.34, "r²SCAN-D4": 2.45, "B2GP-PLYP-D3(BJ)": 2.75}, "agreement": "They agree on its sign, and span 0.41 eV (17% of ωB97M-V's).", "of_which_eV": {"zero-point": -0.26, "spin–orbit": 0.0}, "dissociation_energy_of_Ti(SiH3)(NMe2)3⁻_into_these_in_ωB97M-V_eV": 3.3}, {"dissociative attachment": "e⁻ + Ti(SiH3)(NMe2)3 → Ti(NMe2)3 + SiH3⁻", "eV": {"ωB97M-V": 0.95, "PBE0-D3(BJ)": 1.1, "r²SCAN-D4": 1.19, "B2GP-PLYP-D3(BJ)": 1.47}, "agreement": "They agree on its sign, and span 0.52 eV (55% of ωB97M-V's).", "of_which_eV": {"zero-point": -0.18, "spin–orbit": 0.0}, "dissociation_energy_of_Ti(SiH3)(NMe2)3⁻_into_these_in_ωB97M-V_eV": 1.89}, {"ion pair": "e⁻ + Ti(SiH3)(NMe2)3 → Ti(NMe2)3⁺ + SiH3⁻ + e⁻", "eV": {"ωB97M-V": 6.7, "PBE0-D3(BJ)": 6.71, "r²SCAN-D4": 6.59, "B2GP-PLYP-D3(BJ)": 6.77}, "agreement": "They agree on its sign, and span 0.18 eV (3% of ωB97M-V's).", "of_which_eV": {"zero-point": -0.09, "spin–orbit": 0.0}}]}, {"parts": [{"species": "Ti(SiH3)(NMe2)2", "name": "bis(dimethylamido)(silyl)titanium", "spins": {"Ti(SiH3)(NMe2)2": "doublet", "Ti(SiH3)(NMe2)2⁺": "triplet", "Ti(SiH3)(NMe2)2⁻": "triplet"}, "in_ωB97M-V_eV": {"adiabatic ionisation energy, to Ti(SiH3)(NMe2)2⁺ (rearranged)": 5.98, "adiabatic electron affinity": 0.88}, "notes": ["Ti(SiH3)(NMe2)2⁺ has 1 new Si–N contact at a bonding distance (1.80 Å).", "In the search's def2-SVP, the lowest form with the neutral's bonds is a singlet 0.4 eV higher, which may not be a minimum."]}, {"species": "NMe2", "name": "dimethylaminyl radical", "spins": {"NMe2": "doublet", "NMe2⁺": "singlet", "NMe2⁻": "singlet"}, "in_ωB97M-V_eV": {"adiabatic ionisation energy, to NMe2⁺ (rearranged)": 5.76, "adiabatic electron affinity": 0.47}, "notes": ["NMe2⁺ has 1 stretched or broken C–H bond (1.97 Å) and 1 new N–H contact at a bonding distance (1.02 Å).", "In the search's def2-SVP, the lowest form with the neutral's bonds is a triplet 3.2 eV higher, which may not be a minimum."]}], "thresholds": [{"bond dissociation energy at 0 K": "Ti(SiH3)(NMe2)3 → Ti(SiH3)(NMe2)2 + NMe2", "eV": {"ωB97M-V": 3.47, "PBE0-D3(BJ)": 3.45, "r²SCAN-D4": 3.56, "B2GP-PLYP-D3(BJ)": 3.89}, "agreement": "They agree on its sign, and span 0.44 eV (13% of ωB97M-V's).", "of_which_eV": {"zero-point": -0.18, "spin–orbit": 0.0}}, {"dissociative ionisation": "e⁻ + Ti(SiH3)(NMe2)3 → Ti(SiH3)(NMe2)2⁺ (rearranged) + NMe2 + 2 e⁻", "eV": {"ωB97M-V": 9.45, "PBE0-D3(BJ)": 9.56, "r²SCAN-D4": 9.77, "B2GP-PLYP-D3(BJ)": 9.96}, "agreement": "They agree on its sign, and span 0.51 eV (5% of ωB97M-V's).", "of_which_eV": {"zero-point": -0.06, "spin–orbit": 0.0}, "dissociation_energy_of_Ti(SiH3)(NMe2)3⁺_into_these_in_ωB97M-V_eV": 3.58}, {"dissociative ionisation": "e⁻ + Ti(SiH3)(NMe2)3 → Ti(SiH3)(NMe2)2 + NMe2⁺ (rearranged) + 2 e⁻", "eV": {"ωB97M-V": 9.22, "PBE0-D3(BJ)": 9.34, "r²SCAN-D4": 9.56, "B2GP-PLYP-D3(BJ)": 9.62}, "agreement": "They agree on its sign, and span 0.40 eV (4% of ωB97M-V's).", "of_which_eV": {"zero-point": -0.03, "spin–orbit": 0.0}, "dissociation_energy_of_Ti(SiH3)(NMe2)3⁺_into_these_in_ωB97M-V_eV": 3.36}, {"dissociative attachment": "e⁻ + Ti(SiH3)(NMe2)3 → Ti(SiH3)(NMe2)2⁻ + NMe2", "eV": {"ωB97M-V": 2.58, "PBE0-D3(BJ)": 2.62, "r²SCAN-D4": 2.77, "B2GP-PLYP-D3(BJ)": 3.21}, "agreement": "They agree on its sign, and span 0.63 eV (24% of ωB97M-V's).", "of_which_eV": {"zero-point": -0.28, "spin–orbit": 0.0}, "dissociation_energy_of_Ti(SiH3)(NMe2)3⁻_into_these_in_ωB97M-V_eV": 3.53}, {"dissociative attachment": "e⁻ + Ti(SiH3)(NMe2)3 → Ti(SiH3)(NMe2)2 + NMe2⁻", "eV": {"ωB97M-V": 3.0, "PBE0-D3(BJ)": 3.06, "r²SCAN-D4": 3.16, "B2GP-PLYP-D3(BJ)": 3.42}, "agreement": "They agree on its sign, and span 0.42 eV (14% of ωB97M-V's).", "of_which_eV": {"zero-point": -0.25, "spin–orbit": 0.0}, "dissociation_energy_of_Ti(SiH3)(NMe2)3⁻_into_these_in_ωB97M-V_eV": 3.94}, {"ion pair": "e⁻ + Ti(SiH3)(NMe2)3 → Ti(SiH3)(NMe2)2⁻ + NMe2⁺ (rearranged) + e⁻", "eV": {"ωB97M-V": 8.34, "PBE0-D3(BJ)": 8.51, "r²SCAN-D4": 8.77, "B2GP-PLYP-D3(BJ)": 8.94}, "agreement": "They agree on its sign, and span 0.60 eV (7% of ωB97M-V's).", "of_which_eV": {"zero-point": -0.13, "spin–orbit": 0.0}}]}], "notes": ["In ωB97M-V the lowest dissociative ionisation here is e⁻ + Ti(SiH3)(NMe2)3 → Ti(NMe2)3⁺ + SiH3 + 2 e⁻, at 8.15 eV. It's the lowest in the other methods too.", "In ωB97M-V the lowest dissociative attachment here is e⁻ + Ti(SiH3)(NMe2)3 → Ti(NMe2)3 + SiH3⁻, at 0.95 eV. It's the lowest in the other methods too."]}, "structures": [{"species": "Ti(SiH3)(NMe2)3", "spin": "singlet", "in_ωB97X-D3(BJ)": {"parts": [{"part": "Ti", "count": 1, "Hirshfeld_charge_e": 0.4}, {"part": "SiH3", "count": 1, "distances_Å": {"Ti–Si": 2.576}, "Hirshfeld_charge_e": -0.23}, {"part": "NMe2", "count": 3, "distances_Å": {"Ti–N": 1.873}, "Hirshfeld_charge_e": -0.06}], "angles_degrees": {"N–Ti–N": [114], "N–Ti–Si": [104, 105]}, "zero_point_energy_eV": 7.4, "atoms_Å": "Ti 0.000 0.000 0.000; Si -1.420 -1.017 1.894; H -1.374 -0.235 3.174; H -2.881 -1.126 1.567; H -1.011 -2.408 2.281; C 2.084 -1.764 0.585; N 1.771 -0.347 0.504; C 2.866 0.516 0.885; H 2.904 -2.042 -0.105; H 2.381 -2.055 1.609; H 1.200 -2.372 0.323; H 2.575 1.572 0.786; H 3.178 0.339 1.932; H 3.750 0.349 0.241; C 0.135 -1.830 -2.429; N -0.546 -0.915 -1.541; C -1.947 -0.709 -1.871; H 1.191 -1.930 -2.141; H -0.327 -2.836 -2.410; H 0.104 -1.469 -3.475; H -2.512 -1.659 -1.849; H -2.423 -0.037 -1.136; H -2.068 -0.258 -2.875; C -1.121 2.661 -0.961; N -0.448 1.819 0.002; C -0.103 2.501 1.239; H -0.494 3.529 -1.239; H -1.337 2.096 -1.879; H -2.076 3.054 -0.561; H 0.368 1.800 1.950; H -1.001 2.909 1.739; H 0.604 3.335 1.063"}}, {"species": "Ti(SiH3)(NMe2)3⁺", "spin": "doublet", "⟨S²⟩_in_ωB97M-V": 0.76, "starts_relaxed": {"by the learned potential": 32, "by DFT": 3}, "in_ωB97X-D3(BJ)": {"parts": [{"part": "Ti", "count": 1, "Hirshfeld_charge_e": 0.5, "Hirshfeld_spin": 0.94}, {"part": "SiH3", "count": 1, "distances_Å": {"Ti–Si": 3.105}, "Hirshfeld_charge_e": 0.25, "Hirshfeld_spin": 0.01}, {"part": "NMe2", "count": 2, "distances_Å": {"Ti–N": 1.847}, "Hirshfeld_charge_e": 0.03, "Hirshfeld_spin": 0.02}, {"part": "NMe2", "count": 1, "distances_Å": {"Ti–N": 2.15}, "Hirshfeld_charge_e": 0.18, "Hirshfeld_spin": 0.01}], "angles_degrees": {"N–Ti–N": [104, 107, 118], "N–Ti–Si": [34, 76, 105]}, "zero_point_energy_eV": 7.494, "atoms_Å": "Ti 0.000 0.000 0.000; Si -2.341 -1.601 1.264; H -1.349 -1.516 2.356; H -3.269 -0.455 1.220; H -3.074 -2.889 1.307; C 2.062 -1.086 2.047; N 1.520 -0.730 0.753; C 2.387 -1.003 -0.385; H 2.289 -2.166 2.101; H 2.993 -0.532 2.259; H 1.332 -0.846 2.834; H 1.886 -0.698 -1.337; H 3.332 -0.434 -0.348; H 2.623 -2.077 -0.488; C -0.697 -2.900 -0.456; N -1.403 -1.606 -0.275; C -2.267 -1.310 -1.446; H -0.115 -3.134 0.446; H -1.417 -3.713 -0.644; H -0.007 -2.842 -1.313; H -3.042 -2.086 -1.571; H -2.768 -0.341 -1.311; H -1.665 -1.282 -2.368; C -1.624 2.107 0.004; N -0.940 1.263 0.977; C -1.140 1.646 2.360; H -1.310 3.162 0.071; H -1.385 1.779 -1.035; H -2.724 2.059 0.110; H -0.573 0.972 3.019; H -2.208 1.592 2.638; H -0.793 2.678 2.541"}}, {"species": "Ti(SiH3)(NMe2)3⁻", "spin": "doublet", "⟨S²⟩_in_ωB97M-V": 0.75, "starts_relaxed": {"by the learned potential": 32, "by DFT": 3}, "in_ωB97X-D3(BJ)": {"parts": [{"part": "Ti", "count": 1, "Hirshfeld_charge_e": 0.34, "Hirshfeld_spin": 0.89}, {"part": "SiH3", "count": 1, "distances_Å": {"Ti–Si": 2.665}, "Hirshfeld_charge_e": -0.41, "Hirshfeld_spin": 0.03}, {"part": "NMe2", "count": 2, "distances_Å": {"Ti–N": 1.974}, "Hirshfeld_charge_e": -0.32, "Hirshfeld_spin": 0.03}, {"part": "NMe2", "count": 1, "distances_Å": {"Ti–N": 1.957}, "Hirshfeld_charge_e": -0.29, "Hirshfeld_spin": 0.02}], "angles_degrees": {"N–Ti–N": [109, 111], "N–Ti–Si": [107, 109]}, "zero_point_energy_eV": 7.235, "atoms_Å": "Ti 0.000 0.000 0.000; Si -1.398 -1.321 1.844; H -1.121 -0.866 3.269; H -2.914 -1.264 1.831; H -1.179 -2.815 1.990; C 2.912 -0.076 -0.646; N 1.909 -0.362 0.347; C 2.486 -0.626 1.638; H 3.554 0.796 -0.377; H 3.605 -0.934 -0.815; H 2.437 0.153 -1.617; H 1.693 -0.807 2.383; H 3.142 -1.527 1.635; H 3.113 0.217 2.014; C 0.160 -1.789 -2.423; N -0.477 -0.671 -1.776; C -1.578 -0.143 -2.542; H 0.985 -2.169 -1.798; H -0.541 -2.635 -2.603; H 0.588 -1.516 -3.415; H -2.368 -0.903 -2.734; H -2.050 0.695 -2.003; H -1.257 0.239 -3.539; C -0.132 2.850 -0.932; N -0.392 1.931 0.144; C -0.604 2.607 1.397; H 0.750 3.505 -0.741; H 0.065 2.300 -1.869; H -0.991 3.534 -1.128; H -0.759 1.874 2.207; H -1.502 3.267 1.380; H 0.257 3.253 1.691"}}], "notes_on_the_results": {"doubts": ["The singlet of Ti(NMe2)3⁻ lies too close to its triplet to be sure of its spin.", "The methods disagree on the spin of Ti(SiH3)(NMe2)2⁺: the singlet is lower in r²SCAN-D4 and B2GP-PLYP-D3(BJ), by up to 0.03 eV. The relaxed Ti(SiH3)(NMe2)2⁺ is taken as the triplet in every method."]}, "run_times": ["ωB97X-D3(BJ) relaxations of a neutral species, with its vibrations, and its single points in four functionals and with spin–orbit coupling, and its ions at that structure, its Hartree–Fock orbitals and its dipole in small fields, in PySCF, 2 runs (28 to 32 atoms): 2,084 to 2,725 s each on 16 vCPUs (AMD EPYC, Intel Xeon).", "search over the ions' shapes, conformers and spins, with the learned potential OrbMol-v2, 5 runs (4 to 32 atoms): 14 to 247 s each on 4 vCPUs (AMD EPYC, Intel Xeon).", "ωB97X-D3(BJ) relaxations of a cation, with its vibrations, and its single points in four functionals and with spin–orbit coupling, in PySCF, 2 runs (28 to 32 atoms): 1,935 to 2,778 s each on 16 vCPUs (AMD EPYC).", "ωB97X-D3(BJ) relaxations of an anion, with its vibrations, and its single points in four functionals and with spin–orbit coupling, in PySCF, 2 runs (28 to 32 atoms): 4,567 to 4,693 s each on 16 vCPUs (AMD EPYC).", "ωB97X-D3(BJ) relaxations of a neutral species, with its vibrations, and its single points in four functionals and with spin–orbit coupling, and its ions at that structure, its Hartree–Fock orbitals and its dipole in small fields, in PySCF, 2 runs (4 to 9 atoms): 38 to 333 s each on 4 vCPUs (AMD EPYC, Intel Xeon).", "ωB97X-D3(BJ) relaxations of a cation, with its vibrations, and its single points in four functionals and with spin–orbit coupling, in PySCF, 2 runs (4 to 9 atoms): 35 to 185 s each on 4 vCPUs (AMD EPYC, Intel Xeon).", "ωB97X-D3(BJ) relaxations of an anion, with its vibrations, and its single points in four functionals and with spin–orbit coupling, in PySCF, 2 runs (4 to 9 atoms): 55 to 236 s each on 4 vCPUs (AMD EPYC).", "ωB97X-D3(BJ) relaxations of a neutral species, with its vibrations, and its single points in four functionals and with spin–orbit coupling, and its ions at that structure, its Hartree–Fock orbitals and its dipole in small fields, in PySCF (23 atoms): 2,922 s on 8 vCPUs (AMD EPYC).", "ωB97X-D3(BJ) relaxations of a cation, with its vibrations, and its single points in four functionals and with spin–orbit coupling, in PySCF (23 atoms): 5,244 s on 8 vCPUs (Intel Xeon).", "ωB97X-D3(BJ) relaxations of an anion, with its vibrations, and its single points in four functionals and with spin–orbit coupling, in PySCF (23 atoms): 4,437 s on 8 vCPUs (Intel Xeon)."]}